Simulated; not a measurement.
{"formula": "Cs2Tb6N2Te7", "space_group": "C2/m", "property": "Bader charges", "method": {"name": "r²SCAN+rVV10, with Bader's analysis of the density", "program": "our DFT code", "known_error": "In our tests on ten compounds of lanthanides with 4f in the core, our DFT code's charge on the lanthanide was 0.03 to 0.08 e higher than VASP's, and no other element's differed by more."}, "notes": ["Sites are numbered by element in the order of the structure's list, and are given only where an element's atoms differ by 0.05 e or more.", "A Bader charge is not an oxidation state: in a salt it's usually smaller, and in an alloy it also counts how the atoms share the space.", "Our own script averages the atoms' charges, and gives any maximum of the density on a bond between two like atoms of a non-metal or metalloid to those atoms.", "The values leave out spin–orbit coupling.", "The remaining notes are on the crystal's structure and ground state.", "Tb is calculated as trivalent, with its 4f electrons held in the core, so their moment and levels are left out. Its PAW file is pslibrary's, regenerated with an added f projector that was set by agreement with VASP.", "Without spin–orbit coupling, a narrow gap in r²SCAN+rVV10 of a compound of Sb, Te, Hg or Tl can be too wide as well as too narrow.", "With spin–orbit coupling a gap in r²SCAN+rVV10 is usually too narrow, so it needn't be nearer the real one than the gap without.", "The ground state's values with spin–orbit coupling are our DFT code's without it, plus the changes that VASP finds in r²SCAN, since our DFT code can't add it with our PAW files that hold 4f electrons in the core."], "caution": "The crystal's structure or ground state is in some doubt; see the notes after the results.", "structure": {"cell": {"a": 23.922, "b": 4.199, "c": 11.375, "beta": 103.63}, "sites": [["Cs", "4i", 0.0658, 0, 0.6979], ["Tb", "4i", 0.1649, 0, 0.3902], ["Tb", "4i", 0.2155, 0, 0.1298], ["Tb", "4i", 0.4094, 0, 0.863], ["N", "4i", 0.1373, 0, 0.1945], ["Te", "2a", 0, 0, 0], ["Te", "4i", 0.2402, 0, 0.6621], ["Te", "4i", 0.3362, 0, 0.0585], ["Te", "4i", 0.4245, 0, 0.5944]], "relaxed_in": "r²SCAN+rVV10", "starting_structure": "a calculated one from the Materials Project"}, "values": {"mean_charges_e": {"Cs": 0.78, "Tb": 1.81, "N": -1.76, "Te": -1.27}, "charges_of_unlike_sites_e": {"Tb1": 1.78, "Tb2": 1.77, "Tb3": 1.88}, "mean_basin_volumes_Å3": {"Cs": 39.8, "Tb": 17.7, "N": 16.1, "Te": 48.2}}, "ground_state": {"method": "r²SCAN+rVV10", "program": "our DFT code", "energy_above_hull_meV_per_atom": 0, "magnetic_order_without_4f_moments": "none"}, "notes_on_the_results": {"notes": ["The remaining notes are on the crystal's structure and ground state.", "The ground state's band edges weren't searched for again with spin–orbit coupling, so its gap with that may be too wide."]}, "run_times": {"this_property": ["Our DFT code, r²SCAN+rVV10 single point with Bader charges (17 atoms, 96 k-points): 29 s on 16 vCPUs (AMD EPYC)."]}}